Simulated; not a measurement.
{"formula": "K2Pd(NO3)4", "space_group": "P2_1/c", "property": "effective masses", "method": {"name": "r²SCAN without spin–orbit coupling or phonons, as the bare bands' conductivity masses, averaged over each edge's carriers at 300 K", "program": "The DFT code and BoltzTraP2 26.3.1"}, "notes": ["A carrier's mass is the harmonic mean over directions.", "The distance to the next band is the least at one k-point, among the states within 0.1 eV of the edge.", "A density-of-states mass gives the effective density of states at 300 K, and can lie under the conductivity mass where a band isn't parabolic.", "Values are capped at 50 mₑ. A heavier mass is only rough, and the interpolation's noise can make it far too light.", "Coordinates of k are in the reciprocal axes of the conventional cell.", "The remaining notes are on the crystal's structure and ground state.", "In our tests on compounds of Rh, Ir, Pd, Pt or Au with oxygen or a halogen, the gap in r²SCAN was typically 30 to 50% narrower than HSE06's, which may itself be too wide."], "caution": "Some of these results are doubtful; see the notes after them.", "structure": {"cell": {"a": 7.904, "b": 15.42, "c": 9.651, "beta": 90.71}, "sites": [["K", "4e", 0.2324, 0.1608, 0.4883], ["K", "4e", 0.2543, 0.5946, 0.4494], ["Pd", "4e", 0.2631, 0.6228, 0.8165], ["N", "4e", 0.0576, 0.0441, 0.7469], ["N", "4e", 0.0995, 0.7278, 0.199], ["N", "4e", 0.4267, 0.1949, 0.7884], ["N", "4e", 0.4243, 0.0384, 0.2561], ["O", "4e", 0.0182, 0.5206, 0.6493], ["O", "4e", 0.0214, 0.5902, 0.848], ["O", "4e", 0.0462, 0.6528, 0.2035], ["O", "4e", 0.069, 0.7214, 0.6041], ["O", "4e", 0.2064, 0.0274, 0.7238], ["O", "4e", 0.1939, 0.748, 0.8045], ["O", "4e", 0.2795, 0.22, 0.7732], ["O", "4e", 0.3346, 0.0009, 0.3525], ["O", "4e", 0.4473, 0.001, 0.1454], ["O", "4e", 0.4921, 0.7011, 0.603], ["O", "4e", 0.4804, 0.1107, 0.2838], ["O", "4e", 0.4944, 0.1601, 0.6789]], "relaxed_in": "r²SCAN", "starting_structure": "a measured one from the Crystallography Open Database"}, "values": {"electron_mass_mₑ": "over 50", "electron_masses_by_direction_mₑ": {"along a": 35, "along b": "over 50", "along c": "over 50"}, "electron_density_of_states_mass_mₑ": 27, "effective_density_of_conduction_states_at_300_K_per_cm3": 3.5e+21, "conduction_bottom_at": "zone-boundary point k = (0.5, 0, 0)", "distance_to_the_next_conduction_band_eV": 0.0, "hole_mass_mₑ": "over 50", "hole_masses_by_direction_mₑ": {"along a": "over 50", "along b": "over 50", "along c": "over 50"}, "hole_density_of_states_mass_mₑ": 28, "effective_density_of_valence_states_at_300_K_per_cm3": 3.7e+21, "valence_top_at": "zone-boundary point k = (0, 0, 0.5)", "distance_to_the_next_valence_band_eV": 0.0}, "ground_state": {"method": "r²SCAN", "program": "dft", "energy_above_hull_meV_per_atom": 0, "magnetic_order": "none"}, "notes_on_the_results": {"notes": ["Electrons, whose edge lies at the zone-boundary point k = (0.5, 0, 0): 34.7 mₑ along a, 520 along b and 540 along c, with a harmonic mean of 92. Their density-of-states mass, with all bands and valleys, is 26.8 mₑ. Two bands meet at the edge, to within 5 meV.", "Holes, whose edge lies at the zone-boundary point k = (0, 0, 0.5): 72 mₑ along a, 1100 along b and 1900 along c, with a harmonic mean of 200. Their density-of-states mass, with all bands and valleys, is 28.1 mₑ. Two bands meet at the edge, to within 5 meV.", "HSE06 puts the valence top at Γ, so the holes' masses may differ from these.", "The gap of these bands, 2.43 eV, is well under HSE06's with spin–orbit coupling, 4.10, so their edges may be other states than the real ones, or have other shapes.", "A check of the slopes at some points suggests that the interpolation makes the electrons about 12% too heavy."], "on_the_method": {"known_error": "We have no test on bands as narrow as its electrons' and holes', whose masses depend strongly on the functional, and whose real carriers often hop as small polarons."}}, "run_times": {"this_property": ["r²SCAN single point with band energies, 5 runs (76 atoms, 8 k-points): from 26 s (bands at 1 k-point) to 7.0 min (bands at 320 k-points) on 16 vCPUs, summing to 14 min.", "BoltzTraP2, band interpolation and Boltzmann transport (76 atoms, 8 bands, 20 irreducible k-points): 4 s on 4 vCPUs (Intel Xeon).", "Together these used 3.6 vCPU-hours."]}}